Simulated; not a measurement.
{"formula": "ZnAu2F8", "space_group": "P2_1/c", "property": "surface energy and band edges", "of": {"face": "(0 1 0)", "termination": "F, with AuF2 (out of AuF3) at 0.57 Å, F (out of AuF3) at 1.15 Å and Zn at 2.20 Å beneath it as cut"}, "method": {"name": "r²SCAN on a slab, with HSE06 for the band edges that are marked so", "program": "dft", "known_error": "In our tests on ten faces, ionisation energies were on average 0.4 eV off in HSE06 and 0.8 in r²SCAN, and up to 1.1 and 1.7 too low (MgO), and seven faces' affinities 0.3 and 0.4 eV off on average, and up to 0.9 and 1.2; the surface energy is untested."}, "notes": ["The cut isn't flat, but goes round some atoms.", "The cut breaks 3.6 Zn–F (2.04 Å) bonds per nm², for the two new faces together.", "The slab is bare and stoichiometric. A learned potential (PET-OMat) chose its cut and starting positions, from which r²SCAN relaxed it, with its middle held. A reconstruction may have been missed.", "The values leave out spin–orbit coupling.", "The remaining notes are on the crystal's structure and ground state.", "In our tests on compounds of Rh, Ir, Pd, Pt or Au with oxygen or a halogen, the gap in r²SCAN was typically 30 to 50% narrower than HSE06's, which may itself be too wide."], "caution": "Some of these results are doubtful; see the notes after them.", "structure": {"cell": {"a": 5.517, "b": 5.509, "c": 10.777, "beta": 109.73}, "sites": [["Zn", "2a", 0, 0, 0], ["Au", "4e", 0.3673, 0.2057, 0.3367], ["F", "4e", 0.0674, 0.1004, 0.1914], ["F", "4e", 0.1657, 0.2052, 0.4561], ["F", "4e", 0.329, 0.6902, 0.5199], ["F", "4e", 0.4357, 0.7006, 0.2783]], "relaxed_in": "r²SCAN", "starting_structure": "a measured one from the Crystallography Open Database", "slab": {"atoms": 66, "thickness_A": 16.5, "surface_cell": {"a": 5.52, "b": 10.32, "gamma": 100.5}}}, "values": {"surface_energy_J_per_m2": 0.25, "ionisation_energy_eV": 8.8, "electron_affinity_eV": 6.49, "ionisation_energy_hse06_eV": 9.88, "electron_affinity_hse06_eV": 5.95, "gap_at_face_eV": 2.31, "tensile_surface_stress_averaged_over_directions_N_per_m": 0.0, "outer_atoms_move_out_from_slab_middle_A": {"F": -0.14}}, "ground_state": {"method": "r²SCAN", "program": "dft", "energy_above_hull_meV_per_atom": 0, "magnetic_order": "none"}, "notes_on_the_results": {"notes": ["Relaxing moves F atoms by up to 1.2 Å, so the values are of a face that has rearranged, and may no longer end as it was cut.", "The remaining notes are on the crystal's structure and ground state.", "Learned potentials relaxed some other structures of this formula and put them higher, and DFT didn't calculate them, so one may still be lower."]}, "run_times": {"this_property": ["The learned potential PET-OMat, first guess at the structure, which DFT may not use (22 atoms): 11 s on 4 vCPUs (Intel Xeon).", "The learned potential PET-OMat, screening and relaxations of candidate slabs, 3 runs (at most 128 atoms): from 2.7 min (1 face) to 6.4 min (14 faces) on 16 vCPUs, summing to 12 min.", "r²SCAN relaxation in a fixed cell, 6 runs (cell with vacuum): from 27 s (44 atoms, 9 k-points, 7 steps) to 62 s (110 atoms, 6 k-points, 4 steps) on 16 vCPUs (AMD EPYC), summing to 4.3 min.", "r²SCAN single point, 7 runs (cell with vacuum): from 21 s (44 atoms, 8 k-points) to 73 s (110 atoms, 8 k-points) on 16 vCPUs (AMD EPYC), summing to 4.2 min.", "r²SCAN single point, 5 runs: from 16 s (22 atoms, 40 k-points) to 50 s (44 atoms, 6 k-points, cell with vacuum) on 4 vCPUs (AMD EPYC), summing to 2.2 min.", "r²SCAN single point with band energies, 3 runs (cell with vacuum): from 72 s (66 atoms, 8 k-points, bands at 22 k-points) to 3.2 min (110 atoms, 8 k-points, bands at 22 k-points) on 16 vCPUs (AMD EPYC), summing to 5.7 min.", "r²SCAN single point with band energies, 2 runs (22 atoms, bands at 1 k-point): 10 s (24 k-points) and 14 s (32 k-points) on 4 vCPUs (AMD EPYC).", "HSE06 single point with band energies (22 atoms, 32 k-points, bands at 1 k-point): 25 s on 16 vCPUs (AMD EPYC).", "HSE06 single point, 3 runs (cell with vacuum): from 73 s (44 atoms, 9 k-points) to 2.9 min (66 atoms, 6 k-points) on 16 vCPUs (AMD EPYC), summing to 5.5 min.", "Together these used 8.9 vCPU-hours.", "These runs were for 3 cuts of its faces together."]}}